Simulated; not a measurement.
{"formula": "Sc2Fe5ZnB2", "space_group": "P4/mbm", "property": "magnetic ground state among collinear orders", "method": {"name": "r²SCAN", "program": "dft", "known_error": "On metals of V to Ni other than oxides and halides in our tests, it told rightly whether a magnet has a net moment or is an antiferromagnet in 82 of 96, made strong magnets' net moments 14% too large on average, and gave moments to 13 of 22 that have no magnetic order. Its competing phases and elements may have used any of our builds. Put on one zero, their energies agreed within 0.13 meV per atom in nine of ten, but about one magnetic run in fifty ended in another state."}, "notes": ["The moments are spins alone, and a site's is that within a sphere whose radius is about 0.4 of its atom's shortest bond.", "A label such as Fe1 counts that element's sites, in the structure's order.", "Moments that are too large can reverse the polarisation's sign, as they do in iron.", "r²SCAN puts the magnetic metals Cr, Fe and Co too low in energy beside many of their compounds, so one that has been made can seem unstable, most of all where that element is among its competing phases.", "In our tests r²SCAN made most magnetic metals' net moments too large, a few by over half. A weak moment can be several times too large, and even a large one may not be real."], "caution": "Some of these results are doubtful; see the notes after them.", "values": {"magnetic_order": "ferromagnetic", "kind_of_order_is_decided_in_this_method": true, "net_moment_μB_per_formula_unit": 8.17, "magnetisation_T": 0.8, "site_moments_μB": {"Sc": -0.4, "Fe1": 1.79, "Fe2": 2.17, "Zn": -0.06, "B": -0.19}, "spin_polarisation_at_fermi_level_percent": -41, "list_of_orders": [{"order": "parallel spins", "energy_meV_per_magnetic_atom": 0}, {"order": "spins opposed in none of the Fe1–Fe2 pairs at 2.45 Å, none of the Fe2–Fe2 pairs at 2.86 Å and half of the Fe1–Fe1 pairs at 3.20 Å", "energy_meV_per_magnetic_atom": 26}, {"order": "spins opposed in none of the Fe1–Fe2 pairs at 2.45 Å, none of the Fe2–Fe2 pairs at 2.86 Å and all of the Fe1–Fe1 pairs at 3.20 Å", "energy_meV_per_magnetic_atom": 60}]}, "structure": {"cell": {"a": 8.636, "c": 3.202}, "sites": [["Sc", "4g", 0.1763, 0.6763, 0], ["Fe", "2c", 0, 0.5, 0.5], ["Fe", "8j", 0.0678, 0.2243, 0.5], ["Zn", "2a", 0, 0, 0], ["B", "4g", 0.3815, 0.8815, 0]], "relaxed_in": "r²SCAN", "starting_structure": "a calculated one from the Alexandria database"}, "ground_state": {"method": "r²SCAN", "program": "dft", "energy_above_hull_meV_per_atom": 185}, "notes_on_the_results": {"notes": ["By their coarse meshes of k-points, the list's energies can be several meV off.", "The polarisation is averaged over about 0.1 eV, and is negative since it favours the minority spin.", "The opposed moments on Sc are too small to count in the order's name, and over 0.5 μB they would make it ferrimagnetic.", "This is the lowest state found from 20 collinear starts. The list's distances and energies, per Fe, are from rougher runs with fewer k-points, on the structure relaxed from parallel spins. With the two compared states relaxed and with the full k-points, the best other state (spins opposed in none of the Fe1–Fe2 pairs at 2.45 Å, none of Fe2–Fe2 at 2.86 Å and all of Fe1–Fe1 at 3.20 Å) lies 20 meV per Fe higher. The list leaves out further states, from +94 up.", "The best other state, which lay at +60 meV per Fe in the rougher runs, has relaxed into a structure that differs from the ground state's by a strain of up to 6.7% and shifts of up to 0.10 Å. A start with parallel spins that is relaxed from there reaches no clearly lower form."]}}